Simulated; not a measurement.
{"formula": "ZnTe", "crystal": "ZnTe", "space_group": "F-43m", "property": "how much a point defect lowers the lattice thermal conductivity", "of": {"defect": "F on Te's site", "site": "4c (0.25, 0.25, 0.25)", "charge": 1, "unpaired_electrons": 0, "guest's_distance_from_that_site_in_r²SCAN_Å": 0.92, "masses_amu": {"F": 19.0, "Te": 127.6}, "1e20_per_cm3_as_percent_of_the_atoms": 0.29}, "series": ["Defects on Te's site in ZnTe, at a charge of +1, as scatterers of heat", "F on Te's site in ZnTe, at each charge, as a scatterer of heat", "F on Te's site in different crystals, at a charge of +1, as a scatterer of heat"], "method": {"programs": "VASP 6.6.1 for the forces, phono3py 4.13 for three-phonon scattering and the Boltzmann equation, FourPhonon 1.3 for four-phonon scattering, and our own scripts for the sum over the three lowest branches, isotope scattering (by Tamura's formula), relaxations, force constants and T-matrix", "steps": ["The defect's spin and starting structure were taken from a separate search of ours in VASP, among several structures. By that search's energies in r²SCAN+rVV10, set against HSE06's band edges, this is its stable charge for Fermi levels from 0 to 1.27 eV above the valence-band top, in a gap of 2.32 eV.", "It was relaxed in r²SCAN in supercells of 64 and 216 sites, and from r²SCAN's structure in HSE06 and in PBEsol in 64, each at that method's own lattice constants, in a uniform background charge. Since one k-point can distort a defect in the small supercell, r²SCAN relaxed it there with 4 symmetric ones, and the force that one alone then leaves was taken out of the other two methods' relaxations. Its distances and stretching constants are given for the large supercell in r²SCAN, and for the small one in the other two.", "In each of those, force constants were calculated for the guest and its first neighbours, and for any far-moved or spin-bearing atoms and their neighbours, by moves of ±0.02 Å, with symmetry used for equivalent atoms. In r²SCAN's small supercell that was done for the nearest 19 atoms, out to about the second neighbours, and every method takes the outer ones' part from there. HSE06 and PBEsol take the change from the small supercell to the large one from r²SCAN. Further out, to about 12 Å, the change in the force constants comes from the defect's strain and the pure crystal's third-order constants.", "Each phonon's rate of scattering is the T-matrix's, which holds to all orders for one defect in an endless crystal (after Mingo and others, 2010). It's averaged over the defect's orientations, multiplied by the concentration, and added to the phonon's other rates. A rate that is given for a frequency is a weighted mean over the phonons within about 12% of it, each scaled to it as the fourth power (or within about 20% and as the square, for the pure crystal's). So near a sharp resonance it can be far from the rate at that very frequency. Mass and bonds interfere, so their separate parts don't add up to the whole. A resonance here is a frequency at which one scattering channel's phase shift rises through an odd multiple of π/2, where that channel scatters as strongly as it can. It may be sharp or very broad, and is counted only if the shift goes on by at least 0.1π before it falls back. The shifts are found with the crystal's spectrum smoothed over about 0.2% of its highest frequency, so a resonance that needs a sharper feature of that spectrum, such as a flat band's edge, isn't counted. In 200 tests on coarser grids of frequencies and wavevectors, 96% gave the same result within 3%. In the others the lowest resonance moved by up to 60%, or was found on only one grid.", "The pure crystal was relaxed in each method, at 0 K and with no thermal expansion. HSE06's was relaxed in r²SCAN with the hybrid's change in the forces and stress added, as found in a supercell of 64 atoms.", "Its harmonic force constants come from moving each atom by ±0.02 Å, in r²SCAN in a supercell of 216 atoms. HSE06's and PBEsol's are those, plus the method's own difference from r²SCAN in 64 atoms. Each supercell has one k-point, away from Γ, and a cutoff of 420 eV. The dipoles' long-range part has VASP's Born charges in PBEsol, and the electronic permittivity in r²SCAN from our DFT code. It's multiplied by 1.06 in HSE06 and 0.84 in PBEsol, as fitted to their distant force constants.", "Its third- and fourth-order constants were fitted to the forces in small, randomly shaken supercells, in r²SCAN and in PBEsol. HSE06 has no fit of its own. It takes r²SCAN's, with the third order multiplied by 0.99, the ratio of the two methods' cubic forces in one shaken supercell.", "The conductivity is the lattice's alone, with three-phonon, four-phonon and natural isotope scattering, and is a mean over directions unless one is named. Relaxation times were summed over a mesh of 29,791 wavevectors, except in the three lowest branches, which our own script summed over 6,000 distinct ones that crowd towards Γ. There the three- and four-phonon rates are interpolated, with the three-phonon ones near Γ calculated on meshes two and four times as fine. For longer waves than were calculated, both are taken to fall as the square of the frequency. What the full solution of the Boltzmann equation adds to the relaxation times' result was taken from a mesh of 9,261 wavevectors, and the tunnelling between branches was added."], "known_error": "This method missed our pass mark against measurements at 300 K. For 11 impurities that give few free carriers, r²SCAN's added thermal resistivity is typically off by a factor of 1.6, either way, where the mark was 1.5. The worst three are off by 2.5 to 3, and the conductivity itself typically by 22%. Of 21 pairs of their samples that differ clearly, 15 are in the right order. A twelfth impurity gave no result. It's much worse for dopants that give free carriers. For five in Si, 3C-SiC and GaN, the measured added resistivity is typically four times r²SCAN's, and can be far more, probably because the carriers' own scattering is left out. So these values aren't those of a crystal with that many free carriers. The change in the force constants is cut off beyond the nearest atoms, in every method alike. Against r²SCAN's own forces for a frozen sound wave, on ten dopants, that put the bonds' part of the scattering off by about 10% in the middle of the acoustic band, and by a typical factor of 1.5 (2.7 at worst) at the lowest frequencies tested, either way. Against published calculations of 12 defects, r²SCAN's added resistivity is within 40% for nine. For three shallow dopants it's about two to four times smaller than theirs, which we haven't explained."}, "results": {"r²SCAN": {"mean_conductivity_at_300_K_without_free_carriers_W_per_m_K": {"pure": 18.3, "1e17 per cm³": 18.2, "1e18 per cm³": 17.7, "1e19 per cm³": 14.4, "1e20 per cm³": 6.98, "1e21 per cm³": 2.41}, "defects_per_cm3_that_lower_it_by": {"a tenth": 3.8e+18, "half": 5.1e+19}, "with_1e20_defects_per_cm3": {"fall_at_300_K_percent": 62, "added_thermal_resistivity_at_300_K_m_K_per_kW": 88, "conductivity_at_300_K_with_part_of_the_scattering_W_per_m_K": {"the change of mass alone": 15.1, "the change of the bonds alone": 6.71}, "other_conductivities_W_per_m_K": {"at 200 K": {"pure": 29.7, "with_defects": 8.98}, "at 400 K": {"pure": 12.8, "with_defects": 5.77}, "at 600 K": {"pure": 7.64, "with_defects": 4.28}, "with boundaries that limit free paths to 20 nm, at 300 K": {"pure": 3.06, "with_defects": 2.07}, "with boundaries that limit free paths to 100 nm, at 300 K": {"pure": 6.65, "with_defects": 3.39}, "with boundaries that limit free paths to 1000 nm, at 300 K": {"pure": 13.0, "with_defects": 5.17}}, "below_which_half_of_the_heat_is_carried_by_relaxation_times_at_300_K": {"frequency_THz": {"pure": 1.0}, "free_path_nm": {"pure": 380}}, "mean_scattering_rates_of_phonons_at_300_K_per_ns": {"0.5 THz": {"by_the_defects": 0.91, "by_their_mass_alone": 0.06, "by_their_bonds_alone": 0.96, "in_the_pure_crystal": 3.7}, "1 THz": {"by_the_defects": 31, "by_their_mass_alone": 1.1, "by_their_bonds_alone": 80, "in_the_pure_crystal": 6.8}, "1.5 THz": {"by_the_defects": 75, "by_their_mass_alone": 7.8, "by_their_bonds_alone": 70, "in_the_pure_crystal": 49}, "2 THz": {"by_the_defects": 81, "by_their_mass_alone": 29, "by_their_bonds_alone": 71, "in_the_pure_crystal": 67}}}, "lowest_resonance": {"frequency_THz": 2.4}, "the_guest's_neighbours": [{"to": "2 Zn", "distance_Å": 2.01, "stretching_constant_eV_per_Å2": 3.3}, {"to": "2 Zn", "distance_Å": 3.84, "stretching_constant_eV_per_Å2": -0.2}], "Te's_neighbours_in_the_pure_crystal": [{"to": "4 Zn", "distance_Å": 2.65, "stretching_constant_eV_per_Å2": 3.4}], "principal_stiffnesses_against_moving_that_atom_alone_eV_per_Å2": {"F": [1.3, 2.8, 7.6], "Te in the pure crystal": [7.6, 7.6, 7.6]}}, "HSE06": {"mean_conductivity_at_300_K_without_free_carriers_W_per_m_K": {"pure": 17.5, "1e17 per cm³": 17.4, "1e18 per cm³": 17.0, "1e19 per cm³": 14.0, "1e20 per cm³": 6.91, "1e21 per cm³": 2.36}, "defects_per_cm3_that_lower_it_by": {"a tenth": 4.2e+18, "half": 5.6e+19}, "with_1e20_defects_per_cm3": {"fall_at_300_K_percent": 60, "added_thermal_resistivity_at_300_K_m_K_per_kW": 88, "conductivity_at_300_K_with_part_of_the_scattering_W_per_m_K": {"the change of mass alone": 14.5, "the change of the bonds alone": 6.56}, "other_conductivities_W_per_m_K": {"at 200 K": {"pure": 28.4, "with_defects": 8.86}, "at 400 K": {"pure": 12.2, "with_defects": 5.7}, "at 600 K": {"pure": 7.27, "with_defects": 4.2}, "with boundaries that limit free paths to 20 nm, at 300 K": {"pure": 2.95, "with_defects": 2.01}, "with boundaries that limit free paths to 100 nm, at 300 K": {"pure": 6.41, "with_defects": 3.33}, "with boundaries that limit free paths to 1000 nm, at 300 K": {"pure": 12.5, "with_defects": 5.16}}, "below_which_half_of_the_heat_is_carried_by_relaxation_times_at_300_K": {"frequency_THz": {"pure": 1.0}, "free_path_nm": {"pure": 390}}, "mean_scattering_rates_of_phonons_at_300_K_per_ns": {"0.5 THz": {"by_the_defects": 0.85, "by_their_mass_alone": 0.062, "by_their_bonds_alone": 0.89, "in_the_pure_crystal": 3.7}, "1 THz": {"by_the_defects": 27, "by_their_mass_alone": 1.1, "by_their_bonds_alone": 69, "in_the_pure_crystal": 6.9}, "1.5 THz": {"by_the_defects": 74, "by_their_mass_alone": 7.9, "by_their_bonds_alone": 70, "in_the_pure_crystal": 51}, "2 THz": {"by_the_defects": 80, "by_their_mass_alone": 30, "by_their_bonds_alone": 72, "in_the_pure_crystal": 69}}}, "lowest_resonance": {"frequency_THz": 2.4}, "the_guest's_neighbours": [{"to": "2 Zn", "distance_Å": 2.02, "stretching_constant_eV_per_Å2": 3.2}, {"to": "2 Zn", "distance_Å": 3.86, "stretching_constant_eV_per_Å2": -0.2}], "Te's_neighbours_in_the_pure_crystal": [{"to": "4 Zn", "distance_Å": 2.66, "stretching_constant_eV_per_Å2": 3.4}], "principal_stiffnesses_against_moving_that_atom_alone_eV_per_Å2": {"F": [1.4, 2.8, 7.5], "Te in the pure crystal": [7.5, 7.5, 7.5]}}, "PBEsol": {"mean_conductivity_at_300_K_without_free_carriers_W_per_m_K": {"pure": 21.6, "1e17 per cm³": 21.5, "1e18 per cm³": 20.5, "1e19 per cm³": 15.4, "1e20 per cm³": 7.11, "1e21 per cm³": 2.54}, "defects_per_cm3_that_lower_it_by": {"a tenth": 2.2e+18, "half": 3.4e+19}, "with_1e20_defects_per_cm3": {"fall_at_300_K_percent": 67, "added_thermal_resistivity_at_300_K_m_K_per_kW": 94, "conductivity_at_300_K_with_part_of_the_scattering_W_per_m_K": {"the change of mass alone": 17.5, "the change of the bonds alone": 6.88}, "other_conductivities_W_per_m_K": {"at 200 K": {"pure": 36.4, "with_defects": 9.22}, "at 400 K": {"pure": 14.7, "with_defects": 5.86}, "at 600 K": {"pure": 8.43, "with_defects": 4.32}, "with boundaries that limit free paths to 20 nm, at 300 K": {"pure": 2.9, "with_defects": 2.0}, "with boundaries that limit free paths to 100 nm, at 300 K": {"pure": 6.35, "with_defects": 3.28}, "with boundaries that limit free paths to 1000 nm, at 300 K": {"pure": 13.5, "with_defects": 5.11}}, "below_which_half_of_the_heat_is_carried_by_relaxation_times_at_300_K": {"frequency_THz": {"pure": 0.91}, "free_path_nm": {"pure": 560}}, "mean_scattering_rates_of_phonons_at_300_K_per_ns": {"0.5 THz": {"by_the_defects": 0.93, "by_their_mass_alone": 0.066, "by_their_bonds_alone": 0.99, "in_the_pure_crystal": 3.5}, "1 THz": {"by_the_defects": 33, "by_their_mass_alone": 1.2, "by_their_bonds_alone": 84, "in_the_pure_crystal": 6.1}, "1.5 THz": {"by_the_defects": 65, "by_their_mass_alone": 9.1, "by_their_bonds_alone": 61, "in_the_pure_crystal": 62}, "2 THz": {"by_the_defects": 79, "by_their_mass_alone": 29, "by_their_bonds_alone": 65, "in_the_pure_crystal": 83}}}, "lowest_resonance": {"frequency_THz": 2.3}, "the_guest's_neighbours": [{"to": "2 Zn", "distance_Å": 2.01, "stretching_constant_eV_per_Å2": 3.5}, {"to": "1 Zn", "distance_Å": 3.78, "stretching_constant_eV_per_Å2": -0.2}, {"to": "1 Zn", "distance_Å": 3.79, "stretching_constant_eV_per_Å2": -0.2}], "Te's_neighbours_in_the_pure_crystal": [{"to": "4 Zn", "distance_Å": 2.63, "stretching_constant_eV_per_Å2": 3.7}], "principal_stiffnesses_against_moving_that_atom_alone_eV_per_Å2": {"F": [1.2, 2.7, 7.6], "Te in the pure crystal": [7.6, 7.6, 7.6]}}}, "agreement": "At 300 K, 1e20 of these defects per cm³ lower the mean conductivity by 62% in r²SCAN, 60% in HSE06 and 67% in PBEsol. So the methods agree closely on the added resistivity, whose largest value is 1.08 times the smallest. Beside that of the Te that it replaces, the guest's mean stiffness is 48% lower in r²SCAN, 48% lower in HSE06 and 50% lower in PBEsol. In every method the change of the bonds alone scatters more than that of mass. The lowest resonance is at 2.4 THz in r²SCAN, 2.4 THz in HSE06 and 2.3 THz in PBEsol.", "structure": {"host": {"cell_in_Å": {"r²SCAN": {"a": 6.114}, "HSE06": {"a": 6.138}, "PBEsol": {"a": 6.071}}, "sites_in_r²SCAN": [["Zn", "4a", 0.0, 0.0, 0.0], ["Te", "4c", 0.25, 0.25, 0.25]], "starting_structure": "a measured one from the Crystallography Open Database"}, "the_guest's_place_in_r²SCAN_as_fractions_of_the_cell": [0.25, 0.099, 0.25], "nearby_atoms_in_r²SCAN_in_Å_from_the_guest_with_x_along_a_and_y_in_the_plane_of_a_and_b": [["F", 0.0, 0.0, 0.0], ["Zn", -1.33, -0.71, -1.33], ["Zn", 1.33, -0.71, 1.33], ["Te", -3.05, -2.15, 0.04], ["Te", -0.04, -2.15, 3.05], ["Te", 3.05, -2.15, -0.04], ["Te", 0.04, -2.15, -3.05], ["Zn", 1.87, 2.79, -1.87], ["Zn", -1.87, 2.79, 1.87], ["Te", -2.91, 0.88, -2.91], ["Te", 2.91, 0.88, 2.91], ["Zn", 1.56, -3.72, -1.56], ["Zn", -1.56, -3.72, 1.56], ["Te", 3.09, 0.89, -3.08], ["Te", -3.09, 0.89, 3.09]]}, "notes": {"on all the methods": ["These values are for this defect alone, spread at random, with no clusters or precipitates. The higher concentrations may be far more than the crystal can dissolve.", "A charged defect comes with free carriers or with other defects that balance its charge, and their own scattering is left out, as is any heat that carriers conduct. For a shallow dopant, the free carriers can scatter more than the dopant does.", "The charge's pull on the ions is included only within the supercell. In 16 tests in r²SCAN, carrying it on to 11 Å by Coulomb's law typically raised the added resistivity by about 10% (from −4 to +21%), so it's probably a little low here, unless other charges screen that pull. The rates at the lowest frequencies typically rose by half, and at most nearly threefold, while some others fell. In 56 more tests it moved the lowest resonance by over 10% in about a tenth, and at most by a factor of two.", "In r²SCAN the guest has moved 0.9 Å off the site of the Te that it replaces, so it isn't a plain substitution.", "Spin–orbit coupling is left out.", "In r²SCAN, the added resistivity at 1e20 per cm³ changes by 1.2% without the finest mesh of wavevectors, by relaxation times, and by 3.3% if the second neighbours' own force constants come from the strain alone.", "The pure crystal's own force constants and scattering rates were calculated once beforehand, in 942 core-hours, which the runs below leave out.", "VASP prints its BRMIX warning once in a charged cell's first, rough run, since that starts from neutral atoms' density. That one is harmless."]}, "run_times": ["r²SCAN relaxation in VASP, 7 runs (64 to 216 atoms): 1,269 to 6,943 s each on 32 vCPUs (AMD EPYC, Intel Xeon).", "r²SCAN relaxation in VASP (64 atoms): 316 s on 16 vCPUs (Intel Xeon).", "r²SCAN force constants in VASP, 4 runs (64 atoms): 1,716 to 2,657 s each on 16 vCPUs (AMD EPYC).", "the change in the force constants, and the supercell's stability, 8 runs: 1 to 2 s each on 4 vCPUs (AMD EPYC, Intel Xeon).", "r²SCAN force constants in VASP, 5 runs (216 atoms): 6,776 to 16,099 s each on 32 vCPUs (AMD EPYC, Intel Xeon).", "the T-matrix, and the Boltzmann equation in phono3py, 3 runs: 280 to 414 s each on 16 vCPUs (Intel Xeon).", "the scattering's phase shifts, for any resonances, 3 runs: 78 to 103 s each on 16 vCPUs (Intel Xeon).", "HSE06 relaxation in VASP (64 atoms): 1,324 s on 32 vCPUs (AMD EPYC).", "HSE06 force constants in VASP, 5 runs (64 atoms): 1,780 to 2,464 s each on 32 vCPUs (AMD EPYC, Intel Xeon).", "PBEsol relaxation in VASP (64 atoms): 304 s on 16 vCPUs (AMD EPYC).", "PBEsol force constants in VASP (64 atoms): 1,768 s on 16 vCPUs (AMD EPYC)."]}